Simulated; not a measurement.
{"formula": "LiNO2·H2O", "space_group": "P2_1/c", "property": "lattice thermal conductivity", "of": {"temperature_K": 300}, "method": {"name": "the phonons' Boltzmann equation with three-phonon, four-phonon and isotope scattering, and wave-like tunnelling between branches, on forces from r²SCAN+rVV10", "program": "The DFT code, phono3py 4.13 and FourPhonon 1.3, with our own scripts for the force constants", "known_error": "In our tests near 300 K, some in PBEsol, crystals that were too anharmonic for this method or had imaginary modes came out at 0.3 to 4 times the measured value."}, "notes": ["An element's sites are numbered in the order in which the structure lists them.", "Wavevectors q are in the reciprocal axes of the conventional cell.", "The remaining notes are on the crystal's structure and ground state.", "The gap in r²SCAN+rVV10 is typically 20 to 30% too narrow, by our tests."], "caution": "Some of these results are doubtful; see the notes after them.", "values": {"conductivity_W_per_m_K": null}, "structure": {"cell": {"a": 3.236, "b": 14.029, "c": 6.398, "beta": 109.63}, "sites": [["Li", "4e", 0.1178, 0.1652, 0.3577], ["N", "4e", 0.2474, 0.1395, 0.7703], ["H", "4e", 0.429, 0.5369, 0.2412], ["H", "4e", 0.5808, 0.6146, 0.434], ["O", "4e", 0.1035, 0.2174, 0.6776], ["O", "4e", 0.3148, 0.0782, 0.6438], ["O", "4e", 0.4654, 0.6058, 0.2717]], "relaxed_in": "r²SCAN+rVV10", "starting_structure": "a measured one from the Crystallography Open Database"}, "ground_state": {"method": "r²SCAN+rVV10", "program": "dft", "energy_above_hull_meV_per_atom": 78, "magnetic_order": "none"}, "notes_on_the_results": {"notes": ["The conductivity isn't settled, since the calculation gives its phonons a mean width of 15.0% of their frequencies, counting none as over 100%, which is too wide for the method, whose limit is 8%. That width may be the method's error, since the crystal has stiff bonds, with phonons up to 3445 cm⁻¹, and where such bonds swing, as in a molecular ion, this method can overstate four-phonon scattering. Without four-phonon scattering, whose calculated rates are unsure once they are so high, the mean width would be 3.6%. The fitted force constants give no imaginary phonon.", "Much of the heat would pass by tunnelling between modes, which this method overestimates in a crystal of weakly bound layers, chains or molecules. The solution itself came to 1.78 W/(m K), as a mean over directions. That and the figures below may be far off, and count as no values. In our tests, crystals that were too anharmonic mostly came out at 0.4 to 0.9 times their measured conductivities, but CuI at 4 times. The force constants were fitted to the forces in 70 randomly displaced supercells, with Born charges found by perturbation theory with r²SCAN.", "By direction, the solution came to 1.33 W/(m K) along a, 1.78 along b and 2.24 along c, and its principal values are 1.30, 1.78 and 2.26. The lowest lies 8° from the normal to b and c. The lowest isn't settled, since much of it is tunnelling between modes, which this method overestimates across weakly bound layers or chains.", "The heat capacity is 2.41 MJ/(m³ K). In displacements as large as classical thermal motion's, the cubic forces are 18% of the harmonic ones. The strongest bonds set that figure, which says little of a loosely held atom. Over all the modes, most of which carry little heat, the phonons' widths are on average 15.0% of their frequencies, and would be 3.6% without four-phonon scattering. Four-phonon collisions make 43% of the scattering of those that carry the heat.", "Half of the heat is carried by phonons below 55 cm⁻¹, and nine tenths below 192, in a spectrum that reaches 3445 and whose widest gap runs from 1678 to 3294. Half is carried by free paths of over 4.9 nm, in modes that hold 1.3% of the heat capacity. Half is carried by phonons that are faster than 2.6 km/s, and half by those that live longer than 1.6 ps. These medians follow whichever modes still carry the heat, so more scattering can raise them.", "By frequency, in steps of 25 cm⁻¹ from zero, the shares of the heat are 25, 16, 25, 13, 5, 2, 2, 3, 4 and 1%, with 4% above 250. By branch, counted from the lowest at each wavevector, the first 6 carry 34, 16, 11, 6, 7 and 2%, and the other 78 together 23%.", "These are the 8 modes with the largest shares of the heat on this mesh of 165 wavevectors, each with its number of equivalent wavevectors, its frequency, speed and lifetime, and their joint share: branch 1 at q = (1/11, 0, 0), ×2, 14 cm⁻¹, 5.2 km/s, 12 ps, 11.9%; branch 1 at q = (1/11, 1/3, 0), ×4, 24 cm⁻¹, 3.4 km/s, 5.3 ps, 3.7%; branch 2 at q = (0, 1/3, 0), ×2, 19 cm⁻¹, 2.5 km/s, 13 ps, 2.6%; branch 3 at q = (1/11, 0, 0), ×2, 41 cm⁻¹, 4.2 km/s, 3.0 ps, 1.9%; branch 3 at q = (0, 1/3, 1/5), ×4, 52 cm⁻¹, 3.7 km/s, 2.2 ps, 1.9%; branch 2 at q = (1/11, 0, 0), ×2, 18 cm⁻¹, 2.0 km/s, 14 ps, 1.9%; branch 1 at q = (2/11, 0, 0), ×2, 33 cm⁻¹, 4.2 km/s, 3.6 ps, 1.6%; branch 5 at q = (0, 0, 1/5), ×2, 67 cm⁻¹, 5.9 km/s, 1.1 ps, 1.6%. The modes nearest Γ also stand for the longer waves that the mesh misses, so their shares, and those of the lowest frequencies, depend on the mesh. The four-phonon rates are sampled at random, so the lifetime and share of a mode that is scattered mostly that way can be far off.", "It would be 70% higher without four-phonon scattering, the same with one isotope of each element, and the same by relaxation times. Tunnelling between modes gives 47% of it, or 0.84 W/(m K), which is left out of the shares of the heat above. Our own correction for the longest sound waves, which phono3py's mesh samples poorly, gives 9% of the conductivity. In grains of 100 nm, whose walls scatter every phonon, it is 1.67 W/(m K), or 94% as much. That includes 0.84 W/(m K) of tunnelling, which was calculated again with the walls' scattering added to the modes' widths. Of the heat in those grains, tunnelling aside, half is carried below 61 cm⁻¹ and nine tenths below 199, and the lowest three branches carry 57%. Tunnelling isn't calculated again for the mean values without four-phonon scattering and with one isotope of each element, but is held at 0.84 W/(m K).", "By the fitted force constants, the lowest optical mode at Γ is 35 cm⁻¹, moving the atoms mostly along a, with 71% of its kinetic energy on O (28% on O1 and 24% on O3), 17% on N and 10% on Li; and the lowest mode of the waves that double the cell, at q = (0, 1/2, 0), is 21 cm⁻¹, moving the atoms mostly along a, with 69% of its kinetic energy on O (25% on O1 and 24% on O3), 18% on N and 10% on Li. Under 40 cm⁻¹ the fit can be off by tens of cm⁻¹, and can hide a weak instability. A mode can be low because its atoms are heavy, so these shares needn't show which atom is held most loosely.", "At 300 K its phonons are strongly damped. Heat then also shifts their frequencies, which is left out, and can change the value by a third or more. The widths and the four-phonon share may be too high, and the conductivity too low, since the crystal has stiff bonds, with phonons up to 3445 cm⁻¹, and where such bonds swing, as in a molecular ion, this method can overstate four-phonon scattering. Hydrogen's zero-point motion is large, and its effect on the force constants is left out. In our test, r²SCAN gave LiH 1.5 times its measured conductivity, and NaH 3 times a pressed pellet's.", "In its harmonic spectrum, by frozen waves, a mode at Γ or on the zone's boundary is too soft, beside the calculation's noise, to be sure of its frequency or that it's real.", "The remaining notes are on the crystal's structure and ground state.", "Its volume ends 7% smaller than in the measured structure from which it began. The calculation leaves out thermal and zero-point expansion."]}, "run_times": {"this_property": ["Drawing of randomly displaced supercells: 3 s on 4 vCPUs (AMD EPYC).", "r²SCAN+rVV10 single point, 74 runs: from 3 s (84 atoms, 4 k-points) to 21 s (140 atoms, 12 k-points) on 16 vCPUs, summing to 10 min.", "r²SCAN DFPT permittivity and Born charges with their ground state (28 atoms, 36 k-points, further k-points of its own for the field's response): 14 s on 16 vCPUs (AMD EPYC).", "phono3py and FourPhonon, phonon Boltzmann transport with three-phonon scattering and randomly sampled four-phonon processes, after a fit of force constants to given forces (28 atoms, 165 three-phonon q-points): 9.3 min on 16 vCPUs (AMD EPYC).", "Together these used 5.3 vCPU-hours."]}}